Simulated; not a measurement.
{"formula": "Ru2Ir3", "space_group": "P2_1/m", "property": "optical response and colour of a metal", "method": {"name": "r²SCAN", "program": "dft", "known_error": "In our tests on 21 metals, its reflectance near 633 nm missed the measured one by 4 percentage points in the median, but by 19 to 28 in copper, TiN and AuAl₂, and in an earlier test by 38 in VN."}, "notes": ["The spectrum is that of independent particles, without local fields or spin–orbit coupling. The free electrons' damping isn't calculated, but taken as 0.1 eV. The transitions between bands are smeared by 0.1 eV, and their lifetimes, which would smooth peaks and dips, are left out.", "A reflectance is a flat surface's at normal incidence, and the colour is that of its mirror reflection in daylight. They and ε are means over polarisations. The film is free-standing and has that mean ε, and the sunlight is AM1.5G. The sphere is far smaller than the wavelength, and a value for a range is a mean over photon energy. The dip is the lowest clear local minimum from 390 to 750 nm, and its place is only rough.", "The lowest plasmon is taken as the first energy at which ε₁ rises through zero with an ε₂ under 2, or under 5 if that zero is sharp."], "caution": "The crystal's structure or ground state is in some doubt; see the notes after the results.", "values": {"unscreened_plasma_energy_of_free_electrons_eV": 7.51, "least_unscreened_plasma_energy_over_polarisations_eV": 7.05, "polarisation_of_plasmon_and_onset": "in the direction in which the crystal conducts best", "lowest_plasmon_eV": null, "interband_onset_eV": null, "reflectance_percent": {"450 nm": 72, "550 nm": 67, "633 nm": 63, "650 nm": 64}, "permittivity_at_633_nm": {"ε1": 0.74, "ε2": 37}, "dip_in_reflectance": {"wavelength_nm": 630, "reflectance_percent": 63}, "interband_ε2": {"0.5 eV": 89, "0.75 eV": 51, "1 eV": 40, "1.25 eV": 44, "1.5 eV": 37, "2 eV": 38, "3 eV": 28, "5 eV": 8.3}, "colour_CIELAB": {"L*": 86, "a*": -2, "b*": -4, "C*": 4}, "sunlight_absorbed_by_an_opaque_piece_percent": 27, "daylight_through_a_10_nm_film_percent": 8, "width_of_hyperbolic_range_eV": 0.0, "absorption_of_a_small_sphere_in_water_um2_per_um3": {"400 to 700 nm": 6.4, "700 to 1350 nm": 3.1}, "mean_interband_ε2_from_800_to_2500_nm": 47}, "structure": {"cell": {"a": 4.72, "b": 4.329, "c": 7.217, "beta": 109.13}, "sites": [["Ru", "2e", 0.1655, 0.25, 0.5002], ["Ru", "2e", 0.7654, 0.25, 0.6966], ["Ir", "2e", 0.3661, 0.25, 0.8973], ["Ir", "2e", 0.5672, 0.25, 0.3038], ["Ir", "2e", 0.9687, 0.25, 0.1016]], "relaxed_in": "r²SCAN", "starting_structure": "a calculated one from the Alexandria database"}, "ground_state": {"method": "r²SCAN", "program": "dft", "energy_above_hull_meV_per_atom": 29, "magnetic_order": "none"}, "notes_on_the_results": {"notes": ["The free electrons' plasma energy is 7.51 eV (8.1 along b, 7.4 at 5° from a and 7.1 nearly perpendicular to the ab plane). The plasmon is given for light polarised in the direction in which the crystal conducts best. That polarisation's ε₁ first rises through zero at 9.67 eV, but with an ε₂ of 2.5 that is too damped to count as a plasmon. With such a loss a zero counts only if its width is under a fifth of its energy, and this one's width is 3.57 eV. That polarisation has no plasmon up to 24 eV.", "Up to 8 eV, the mean ε₂ of the transitions between bands has a local peak of 47 at 2.4 eV. For light polarised in the direction in which the crystal conducts best, the ε₂ of the transitions between bands is already over 1 at 0.3 eV, the lowest energy that is looked at, so no onset is given.", "At 633 nm, by axis, ε is −14 + 41i along b, 7.9 + 35i at 41° from a and 8.3 + 36i at 22° from c. Depending on the polarisation, the reflectance runs from 60 to 71%, a contrast of 11 points.", "The absorption of a small sphere of it in water has no strong, clear peak between 0.5 and 5 eV, but rises to 37 μm² per μm³ by 5 eV. The sphere's plasmon needs ε₁ near −3.5 and a small ε₂.", "From 1.69 eV to 2.41 eV, ε₁ is negative for one polarisation and positive for another. But to count as hyperbolic it has to be larger in size than ε₂ in both, and no such range is 0.05 eV wide. Within that stretch it comes nearest at 2.08 eV, where ε is −14 + 42i along b and 11 + 40i at 13° from c.", "The remaining notes are on the crystal's structure and ground state.", "Another structure of this formula, one from Alexandria in space group C2/c, lies 12 meV per atom below the crystal."]}, "run_times": {"this_property": ["r²SCAN single point with independent-particle optics (10 atoms, 400 k-points, 200-point k-mesh for the optics, 180 bands, k·p interpolation between the k-points): 8.3 min on 4 vCPUs (Intel Xeon)."]}}